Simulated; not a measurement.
{"formula": "LiAgSrCl4", "space_group": "Imma", "property": "relaxed structure and formation energy", "method": {"name": "r²SCAN+rVV10", "program": "dft"}, "notes": ["A learned potential took the relaxation's first steps, and DFT finished it. No distortion of lower symmetry was looked for, except any that an order of spins or orbitals brings, so the crystal may be unstable against one.", "The hull is built from a list of measured and predicted phases of these elements, in the same method. Most of those were relaxed by a learned potential and then loosely by DFT, which in a few left the potential's cell as it was.", "In our tests the cohesive energies of 22 transition metals missed by 0.4 eV per atom on average, and a compound carries its elements' errors in proportion.", "A label such as Cl1 counts that element's sites, in the structure's order.", "The formation energy is relative to bcc Li, fcc Ag, fcc Sr (ferromagnetic in r²SCAN+rVV10, unlike the real metal; the moments lower that metal by about 8 meV per Sr atom) and Cl₂ molecules.", "Our list of phases has no other structure of this formula, so none was compared.", "r²SCAN+rVV10 puts Cu's and Ag's filled d levels too high, so such a compound's gap is typically 1 to 2 eV too narrow, and can close."], "structure": {"cell": {"a": 7.547, "b": 8.432, "c": 10.954}, "sites": [["Li", "4c", 0.25, 0.25, 0.25], ["Ag", "4e", 0, 0.25, 0.6693], ["Sr", "4a", 0, 0, 0], ["Cl", "8h", 0, 0.0355, 0.2585], ["Cl", "8i", 0.2534, 0.25, 0.0089]], "relaxed_in": "r²SCAN+rVV10", "before_relaxation": {"source": "a calculated one from the Alexandria database", "space_group": "Imma", "cell": {"a": 7.823, "b": 8.465, "c": 11.228}, "sites": [["Li", "4c", 0.25, 0.25, 0.25], ["Ag", "4e", 0, 0.25, 0.655], ["Sr", "4a", 0, 0, 0], ["Cl", "8h", 0, 0.0314, 0.2552], ["Cl", "8i", 0.2488, 0.25, 0.0139]]}}, "values": {"formation_energy_eV_per_atom": -1.97, "energy_above_hull_meV_per_atom": 86, "cohesive_energy_eV_per_atom": 3.68, "band_gap_eV": 3.64, "gap_is_direct": false, "least_direct_gap_eV": 3.67, "density_g_per_cm3": 3.28, "volume_Å3_per_atom": 24.9, "magnetic_order": "none", "dimensions_of_bonding": 3, "is_polar": false, "nearest_neighbours_Å": {"Ag–Cl": 2.53, "Li–Cl": 2.62, "Sr–Cl": 2.85}, "neighbours": {"Li": "6 Cl (4 at 2.62 and 2 at 2.64 Å) [LiCl₆ octahedron]", "Ag": "4 Cl (2 at 2.53 and 2 at 2.70 Å) [AgCl₄, with angles of 87, 103 and 144°]", "Sr": "6 Cl at 2.85 Å [SrCl₆ octahedron, angles 84 to 96°]", "Cl1": "1 Ag at 2.53 Å, 2 Li at 2.62 Å and 1 Sr at 2.85 Å", "Cl2": "1 Li at 2.64 Å, 1 Ag at 2.70 Å and 2 Sr at 2.85 Å"}, "shortest_distances_of_other_pairs_Å": {"Li–Li": 3.77, "Li–Sr": 3.94}, "lowest_mixture_of_other_formulas": [{"formula": "SrCl2", "space_group": "Pnma", "share_of_atoms": 0.429, "formation_energy_eV_per_atom": -2.932, "structure_is_by_analogy": true}, {"formula": "AgCl", "space_group": "Fm-3m", "share_of_atoms": 0.286, "formation_energy_eV_per_atom": -0.673, "structure_is_from": "the Materials Project"}, {"formula": "LiCl", "space_group": "Fm-3m", "share_of_atoms": 0.286, "formation_energy_eV_per_atom": -2.126, "structure_is_from": "the Materials Project"}], "energy_above_that_mixture_meV_per_atom": 86}, "notes_on_the_results": {"notes": ["Through its 6 Cl, Li shares edges with 2 Li and 4 Sr, and corners with 6 Ag. Through its 4 Cl, Ag shares corners with 6 Li and 6 Sr. Through its 6 Cl, Sr shares edges with 4 Li and 2 Sr, and corners with 6 Ag.", "The SrCl₂ in the mixture lies 9 meV per atom below a measured form, which is in space group Fm-3m (COD 1541509).", "No moments survive from a start with parallel spins.", "The band gap is indirect, from a point near k = (0, 0.23, 0) to Γ. At their nearest, the two edges' k-points lie 0.17 Å⁻¹ apart. The least direct gap lies at Γ. Here k is in the reciprocal axes of the conventional cell."], "on_the_method": {"known_error": "On compounds with a large volume per atom in our tests, it missed measured formation enthalpies by 0.06 eV per atom and volumes by 1.7% on average. Its competing phases and elements may have used any of our builds. Put on one zero, their energies agreed within 0.13 meV per atom in nine of ten, but about one magnetic run in fifty ended in another state."}}, "run_times": {"relaxation_and_ground_state": ["The learned potential PET-MAD, first guess at the structure, which DFT may not use (14 atoms): 10 s on 4 vCPUs (AMD EPYC).", "r²SCAN+rVV10 single point, 2 runs (14 atoms): 17 s (3×3×3 k-mesh, spin-polarised) and 22 s (5×5×5 k-mesh) on 4 vCPUs (Intel Xeon).", "r²SCAN+rVV10 relaxation (14 atoms, 3×3×3 k-mesh, 6 steps): 10 s on 16 vCPUs (Intel Xeon).", "r²SCAN+rVV10 single point with band energies (14 atoms, 3×3×3 k-mesh, bands at 45 k-points): 8 s on 16 vCPUs (Intel Xeon).", "r²SCAN+rVV10 single point with band energies (14 atoms, 3×3×3 k-mesh, bands at 12 k-points): 15 s on 4 vCPUs (Intel Xeon).", "Together these used 9.1 vCPU-minutes."]}}